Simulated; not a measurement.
{"formula": "Mg2Sn2AsP3", "space_group": "C2", "property": "surface energy and band edges", "of": {"face": "(0 0 1)", "termination": "half a plane of As, with Mg at 0.68 Å beneath it as cut"}, "method": {"name": "r²SCAN+rVV10 on a slab, with HSE06 for the band edges that are marked so", "program": "dft", "known_error": "In our tests on ten faces, ionisation energies were on average 0.4 eV off in HSE06 and 0.8 in r²SCAN, and up to 1.1 and 1.7 too low (MgO), and seven faces' affinities 0.3 and 0.4 eV off on average, and up to 0.9 and 1.2; the surface energy is untested."}, "notes": ["The band edges are the crystal's own, and leave out the face's states in the gap.", "The cut leaves half of one plane on each side, and a face that ends in a whole plane can have very different values.", "The cut breaks 5.2 Mg–P (2.54 Å), 2.6 Mg–As (2.60 Å) and 2.6 Sn–As (2.59 Å) bonds per nm², for the two new faces together.", "The slab is bare and stoichiometric. A learned potential (PET-OMat) chose its cut and starting positions, from which r²SCAN+rVV10 relaxed it, with its middle held. A reconstruction may have been missed.", "The values leave out spin–orbit coupling.", "The remaining notes are on the crystal's structure and ground state.", "The gap in r²SCAN+rVV10 is typically 20 to 30% too narrow, by our tests."], "caution": "Some of these results are doubtful; see the notes after them.", "structure": {"cell": {"a": 12.981, "b": 5.911, "c": 5.949, "beta": 117.08}, "sites": [["Mg", "4c", 0.129, 0, 0.871], ["Sn", "4c", 0.1257, 0.4899, 0.3791], ["As", "2a", 0, 0.7481, 0], ["P", "2b", 0, 0.2456, 0.5], ["P", "4c", 0.2496, 0.2421, 0.2555]], "relaxed_in": "r²SCAN+rVV10", "starting_structure": "a calculated one from the Open Quantum Materials Database", "slab": {"atoms": 64, "thickness_A": 21.2, "surface_cell": {"a": 5.91, "b": 12.98, "gamma": 90.0}}}, "values": {"surface_energy_J_per_m2": 0.93, "ionisation_energy_eV": 4.86, "electron_affinity_eV": 3.29, "ionisation_energy_hse06_eV": 5.05, "electron_affinity_hse06_eV": 3.13, "gap_at_face_eV": 1.24, "filled_surface_states_above_valence_top_eV": 0.1, "empty_surface_states_below_conduction_bottom_eV": 0.23, "tensile_surface_stress_averaged_over_directions_N_per_m": 2.1, "outer_atoms_move_out_from_slab_middle_A": {"As": -0.32}}, "ground_state": {"method": "r²SCAN+rVV10", "program": "dft", "energy_above_hull_meV_per_atom": 2, "magnetic_order": "none"}, "notes_on_the_results": {"notes": ["Relaxing forms new As–P bonds of 2.40 Å.", "It moves As atoms by up to 1.2 Å, so the values are of a face that has rearranged, and may no longer end as it was cut.", "Another cut of this face gives 0.91 J/m², as the mean of its two sides."]}, "run_times": {"this_property": ["The learned potential PET-OMat, first guess at the structure, which DFT may not use (8 atoms): 17 s on 4 vCPUs (AMD EPYC).", "The learned potential PET-OMat, screening and relaxations of candidate slabs, 3 runs (at most 128 atoms): from 57 s (1 face) to 4.1 min (15 faces) on 16 vCPUs, summing to 6.0 min.", "r²SCAN+rVV10 single point, 14 runs: from 6 s (8 atoms, 54 k-points) to 2.8 min (64 atoms, 6 k-points, cell with vacuum) on 4 vCPUs, summing to 13 min.", "r²SCAN+rVV10 single point, 4 runs: from 10 s (16 atoms, 90 k-points) to 92 s (32 atoms, 80 k-points, cell with vacuum) on 16 vCPUs, summing to 2.5 min.", "r²SCAN+rVV10 single point, 3 runs: from 4 s (8 atoms, 1,040 k-points) to 9 s (64 atoms, 40 k-points, cell with vacuum) on one H100 GPU, summing to 18 s.", "r²SCAN+rVV10 relaxation in a fixed cell, 2 runs (cell with vacuum, 5 steps): 84 s (24 atoms, 9 k-points) and 4.4 min (48 atoms, 6 k-points) on 4 vCPUs (Intel Xeon).", "r²SCAN+rVV10 relaxation in a fixed cell, 3 runs (cell with vacuum): from 16 s (24 atoms, 9 k-points, 5 steps) to 92 s (48 atoms, 6 k-points, 6 steps) on 16 vCPUs, summing to 2.5 min.", "r²SCAN+rVV10 single point with band energies (40 atoms, 9 k-points, bands at 20 k-points, cell with vacuum): 34 s on 16 vCPUs (AMD EPYC).", "r²SCAN+rVV10 single point with band energies (8 atoms, 32 k-points, bands at 1 k-point): 5 s on 4 vCPUs (Intel Xeon 6975P-C).", "HSE06 single point with band energies (8 atoms, 48 k-points, bands at 2 k-points): 37 s on 16 vCPUs (Intel Xeon).", "r²SCAN+rVV10 single point with band energies (8 atoms, 48 k-points, bands at 1 k-point): 6 s on 4 vCPUs (Intel Xeon 6975P-C).", "r²SCAN+rVV10 single point with band energies, 5 runs (cell with vacuum): from 71 s (40 atoms, 9 k-points, bands at 20 k-points) to 5.1 min (64 atoms, 15 k-points, bands at 18 k-points) on 16 vCPUs, summing to 13 min.", "r²SCAN+rVV10 single point, 4 runs: from 26 s (24 atoms, 4 k-points, cell with vacuum) to 75 s (40 atoms, 9 k-points, cell with vacuum) on 4 vCPUs (Intel Xeon), summing to 2.8 min.", "r²SCAN+rVV10 single point, 12 runs (cell with vacuum): from 8 s (48 atoms, 3 k-points) to 3.4 min (32 atoms, 100 k-points) on 16 vCPUs, summing to 9.5 min.", "r²SCAN+rVV10 single point (8 atoms, 1,200 k-points): 4 s on one H100 GPU.", "HSE06 single point, 6 runs (cell with vacuum): from 25 s (24 atoms, 4 k-points) to 4.2 min (48 atoms, 6 k-points) on 16 vCPUs, summing to 10 min.", "r²SCAN+rVV10 relaxation in a fixed cell, 7 runs (cell with vacuum): from 23 s (48 atoms, 6 k-points, 6 steps) to 3.3 min (64 atoms, 8 k-points, 7 steps) on 16 vCPUs, summing to 10 min.", "Together these used 16 vCPU-hours and 21 s of an H100.", "These runs were for 8 cuts of its faces together."]}}